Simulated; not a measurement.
{"material": "amorphous SiO₂/largely crystalline HfO₂ with an oxide layer of 50% Ba and 50% Bi", "family": "dipole layers between amorphous silica and largely crystalline hafnia", "design": {"dopant": "Ba", "codopant": "Bi", "share": 50}, "added_cations_1e14_per_cm2": {"Ba": 3.63, "Bi": 3.63}, "method": "Learned potentials made this structure. NEP89 quenched the two films, and PET-MAD relaxed them, and then, with every mass set to 25 u, melted the middle of the stack at 5000 K, held it at 3200 K for 4.5 ps, cooled it to 1400 K in 9 ps and then to 100 K, and relaxed it. r²SCAN at 500 eV (PAW, Γ point, dipole correction) then relaxed it for up to 12 steps, towards 0.12 eV/Å. Atoms tagged 0 stayed where the potentials put them, and those tagged 2 moved as one body. The undoped stacks' and crystalline oxides' values were calculated beforehand in the DFT code, with the same PAW files. A threshold shift is the vacuum step of a blank, which is the same stack with a layer of HfO₂, less this stack's.", "check_against_measurements": "This method missed its check: for six elements, differences between mean shifts were 0.32 V off, where 0.25 was allowed and predicting no change gives 0.44. That supports a large change's direction, and not its size. The other quantities are unchecked. No measured shift was compared for Ba. No measured shift was compared for Bi.", "limits": "There is no silicon channel, gate metal or fixed charge, and the layer was put at the interface by hand. The potentials have no explicit long-range electrostatics. PET-MAD's energies favour large dipoles more than r²SCAN's do, so it probably exaggerates differences between layers. The slab's free faces can set its gap. The melt's height is fixed by an assumed volume for each oxide, which the added thickness mostly repeats.", "note": "This is one small glass. Its step scatters from glass to glass by 0.6 to 1.2 V, depending on the layer, so only the mean of many is a prediction. A state's shares are as the DFT code divides it among the atoms, and another division would give other shares.", "zero_of_the_shifts": "The blank only adds HfO₂ to HfO₂, which should shift nothing, yet its vacuum step lies 0.26 ± 0.05 V from that of the stack with no layer, for an unknown cause. So the zero of these shifts is unsure by about that much, and those from the blank were mostly more negative than the measured ones.", "threshold_shift_of_all_cells_V": {"mean": -1.156, "standard_error": 0.077, "cells": 127, "mean_from_the_stack_with_no_layer": -0.893}, "r2SCAN": {"vacuum_step_hafnia_less_silica_eV": -0.106, "slab_gap_eV": 3.361, "highest_filled_state_shares": {"O": 0.92, "Si": 0.0, "Hf": 0.04, "Bi": 0.03, "Ba": 0.0}, "lowest_empty_state_shares": {"O": 0.41, "Si": 0.0, "Hf": 0.09, "Bi": 0.41, "Ba": 0.09}, "threshold_shift_V": -0.87, "largest_force_left_eV_per_angstrom": 0.093, "dopants": {"Ba": {"effective_coordination_number": 5.81, "oxygen_bond_angstrom": 2.721, "share_of_its_oxygens_on_Si": 0.35, "share_of_its_oxygens_on_Hf": 0.74}, "Bi": {"effective_coordination_number": 3.86, "oxygen_bond_angstrom": 2.242, "share_of_its_oxygens_on_Si": 0.33, "share_of_its_oxygens_on_Hf": 0.72}}, "Si_O_Si_bridges": 44, "oxygens_on_one_Si": 8, "O_O_bonds": 0}, "structure_from_the_learned_potentials": {"cell_angstrom": [10.5, 10.5, 30.0], "elements": "O O O O O O Si O Si Si Si O O O O O Si Si Si O O O O O O Si Si Si O O O Si O O O O Si O O O O Si O O O O Si Si O O Si Si O O Si O O O O O Si Si Si Si O O O Si O O O Si O O Hf O O Hf O Hf O O O Hf O Hf O O O O Hf O Hf Hf Hf Hf O O O O O O Hf O O O Hf O Hf O O O O Hf O O Hf Hf O O O Hf O O Hf O Hf O O O Hf Hf O O O Hf Hf O O O O Hf O O O O O O O Bi Bi O O Ba Ba Ba Bi O O O Ba Bi", "tags": "101110011011010001010010011000100001011110010000100011110011111001010101211122122221221112212111211211222111121122221212211221122111221221112221111111111111111111", "positions_angstrom": [[8.021, 2.651, 10.171], [5.072, 6.774, 6.775], [5.147, 6.422, 10.45], [7.597, 4.741, 11.738], [1.005, 8.182, 12.156], [7.881, 7.636, 6.438], [1.552, 8.604, 6.78], [5.645, 8.878, 10.958], [4.637, 5.005, 9.796], [4.148, 9.952, 6.613], [9.143, 7.964, 13.458], [4.108, 4.458, 13.252], [2.979, 3.093, 6.682], [10.013, 5.994, 17.48], [3.766, 5.393, 8.505], [9.77, 1.144, 8.87], [4.413, 2.364, 6.914], [4.184, 9.555, 11.331], [8.202, 1.289, 9.273], [3.781, 3.998, 10.772], [1.189, 4.68, 8.264], [5.832, 3.13, 6.606], [1.146, 0.379, 12.595], [2.469, 7.542, 7.645], [9.342, 5.638, 5.717], [2.044, 7.319, 11.294], [4.189, 0.826, 13.879], [9.357, 4.074, 6.163], [6.7, 7.83, 8.629], [0.802, 9.751, 7.644], [1.34, 6.525, 10.072], [0.252, 5.694, 9.125], [4.373, 0.968, 6.065], [9.897, 6.681, 8.125], [2.63, 5.498, 6.182], [7.677, 7.155, 10.816], [3.447, 0.871, 9.067], [7.605, 8.317, 13.734], [0.504, 9.846, 10.224], [6.056, 4.234, 9.565], [9.319, 6.527, 12.626], [7.42, 2.819, 6.886], [1.883, 1.278, 8.884], [7.389, 1.942, 16.507], [0.444, 3.66, 6.076], [4.423, 2.023, 8.502], [1.805, 4.212, 6.807], [0.62, 0.262, 8.883], [10.074, 7.68, 14.751], [3.784, 10.035, 8.205], [9.432, 7.019, 6.584], [6.34, 7.835, 7.052], [3.9, 0.458, 10.565], [9.637, 5.248, 10.231], [6.266, 7.59, 10.164], [2.79, 6.378, 12.368], [8.34, 2.939, 5.477], [7.462, 1.465, 7.819], [4.261, 9.932, 12.924], [3.578, 1.994, 12.843], [4.294, 3.276, 12.166], [8.623, 5.928, 11.3], [2.737, 5.316, 13.614], [3.541, 6.37, 7.23], [8.438, 3.956, 7.562], [7.731, 0.122, 10.256], [2.795, 9.296, 5.908], [6.917, 3.599, 10.794], [5.598, 9.187, 6.488], [9.457, 9.347, 12.499], [0.24, 7.899, 6.041], [0.48, 9.692, 11.841], [7.74, 3.042, 22.504], [0.936, 0.822, 16.751], [3.29, 6.569, 19.901], [8.833, 8.261, 20.798], [7.739, 10.043, 22.505], [3.901, 1.288, 23.002], [2.899, 2.845, 18.944], [1.236, 6.538, 24.097], [7.784, 1.29, 24.462], [10.268, 6.54, 22.703], [10.267, 3.039, 22.705], [7.125, 6.189, 20.55], [2.531, 4.788, 24.473], [1.236, 3.038, 24.097], [4.588, 0.843, 18.013], [3.316, 0.658, 15.227], [8.999, 1.067, 20.96], [7.783, 4.79, 24.46], [6.49, 3.037, 24.091], [3.599, 8.382, 20.879], [9.153, 4.789, 22.989], [4.857, 3.054, 19.829], [4.143, 4.788, 16.629], [0.184, 0.328, 18.494], [0.09, 1.288, 24.517], [3.162, 6.041, 15.014], [5.181, 3.761, 17.995], [5.344, 1.287, 24.523], [8.764, 4.112, 15.059], [6.478, 4.34, 20.365], [1.236, 10.037, 24.097], [0.089, 4.789, 24.519], [2.49, 6.541, 22.516], [3.175, 5.9, 17.978], [3.896, 10.058, 19.783], [9.042, 5.308, 20.581], [5.829, 7.868, 18.025], [10.266, 10.038, 22.706], [2.17, 0.178, 18.944], [4.17, 1.31, 20.83], [5.014, 10.038, 22.71], [6.49, 6.537, 24.091], [2.531, 1.291, 24.474], [5.343, 8.287, 24.522], [6.616, 0.591, 17.742], [9.154, 1.288, 22.99], [1.251, 6.308, 19.847], [2.488, 3.042, 22.514], [7.741, 6.542, 22.504], [9.974, 6.973, 19.222], [1.372, 4.498, 13.68], [2.531, 8.29, 24.471], [3.903, 8.288, 23.0], [5.607, 6.452, 16.661], [7.878, 9.959, 20.395], [5.343, 4.788, 24.522], [7.782, 8.289, 24.459], [0.151, 8.746, 18.548], [2.862, 1.546, 17.179], [7.136, 2.69, 14.725], [0.089, 8.287, 24.519], [5.014, 3.038, 22.71], [5.73, 1.253, 14.173], [6.49, 10.037, 24.092], [9.154, 8.288, 22.989], [6.088, 9.6, 19.583], [5.875, 2.91, 11.87], [6.434, 9.359, 16.863], [5.015, 6.537, 22.708], [3.901, 4.788, 23.001], [2.488, 10.044, 22.515], [3.738, 4.708, 20.757], [6.612, 1.792, 19.546], [3.132, 8.442, 10.824], [5.377, 6.749, 19.759], [8.402, 1.64, 13.453], [7.727, 6.992, 18.776], [8.362, 2.921, 20.124], [7.448, 0.018, 12.48], [5.879, 4.164, 15.267], [8.547, 0.095, 18.566], [7.529, 4.71, 17.347], [5.776, 6.632, 14.062], [0.613, 2.018, 14.26], [10.368, 5.509, 15.322], [2.865, 3.269, 16.232], [3.913, 8.497, 18.313], [0.098, 2.259, 19.191], [2.011, 8.106, 16.686], [1.476, 3.618, 20.23]]}, "structure_after_r2SCAN": {"cell_angstrom": [10.5, 10.5, 30.0], "elements": "O O O O O O Si O Si Si Si O O O O O Si Si Si O O O O O O Si Si Si O O O Si O O O O Si O O O O Si O O O O Si Si O O Si Si O O Si O O O O O Si Si Si Si O O O Si O O O Si O O Hf O O Hf O Hf O O O Hf O Hf O O O O Hf O Hf Hf Hf Hf O O O O O O Hf O O O Hf O Hf O O O O Hf O O Hf Hf O O O Hf O O Hf O Hf O O O Hf Hf O O O Hf Hf O O O O Hf O O O O O O O Bi Bi O O Ba Ba Ba Bi O O O Ba Bi", "tags": "101110011011010001010010011000100001011110010000100011110011111001010101211122122221221112212111211211222111121122221212211221122111221221112221111111111111111111", "positions_angstrom": [[8.049, 2.658, 10.149], [5.072, 6.774, 6.775], [5.18, 6.385, 10.433], [7.616, 4.732, 11.718], [1.092, 8.176, 12.139], [7.881, 7.636, 6.438], [1.552, 8.604, 6.78], [5.65, 8.84, 10.939], [4.656, 4.976, 9.772], [4.148, 9.952, 6.613], [9.172, 7.952, 13.427], [4.058, 4.436, 13.133], [2.979, 3.093, 6.682], [9.929, 5.994, 17.235], [3.766, 5.393, 8.505], [9.77, 1.144, 8.87], [4.413, 2.364, 6.914], [4.195, 9.544, 11.267], [8.202, 1.289, 9.273], [3.791, 3.927, 10.678], [1.189, 4.68, 8.264], [5.832, 3.13, 6.606], [1.238, 0.338, 12.555], [2.469, 7.542, 7.645], [9.342, 5.638, 5.717], [2.083, 7.361, 11.182], [4.211, 0.795, 13.777], [9.357, 4.074, 6.163], [6.7, 7.83, 8.629], [0.802, 9.751, 7.644], [1.314, 6.582, 10.004], [0.252, 5.694, 9.125], [4.373, 0.968, 6.065], [9.897, 6.681, 8.125], [2.63, 5.498, 6.182], [7.698, 7.133, 10.795], [3.447, 0.871, 9.067], [7.636, 8.272, 13.694], [0.499, 9.829, 10.208], [6.084, 4.222, 9.521], [9.376, 6.534, 12.573], [7.42, 2.819, 6.886], [1.883, 1.278, 8.884], [7.4, 2.109, 16.238], [0.444, 3.66, 6.076], [4.423, 2.023, 8.502], [1.805, 4.212, 6.807], [0.62, 0.262, 8.883], [10.123, 7.672, 14.7], [3.784, 10.035, 8.205], [9.432, 7.019, 6.584], [6.34, 7.835, 7.052], [3.961, 0.474, 10.541], [9.65, 5.218, 10.216], [6.284, 7.561, 10.156], [2.932, 6.396, 12.134], [8.34, 2.939, 5.477], [7.462, 1.465, 7.819], [4.251, 9.87, 12.865], [3.592, 1.951, 12.746], [4.289, 3.241, 12.093], [8.65, 5.913, 11.287], [2.698, 5.339, 13.369], [3.541, 6.37, 7.23], [8.438, 3.956, 7.562], [7.7, 0.12, 10.229], [2.795, 9.296, 5.908], [6.937, 3.598, 10.765], [5.598, 9.187, 6.488], [9.504, 9.333, 12.481], [0.24, 7.899, 6.041], [0.518, 9.673, 11.829], [7.726, 3.178, 22.111], [0.871, 0.945, 16.404], [3.251, 6.706, 19.543], [8.85, 8.422, 20.4], [7.725, 10.179, 22.112], [3.887, 1.424, 22.609], [2.868, 2.98, 18.618], [1.222, 6.673, 23.704], [7.77, 1.426, 24.069], [10.254, 6.675, 22.31], [10.253, 3.175, 22.312], [7.075, 6.315, 20.184], [2.517, 4.924, 24.08], [1.222, 3.173, 23.704], [4.567, 0.99, 17.704], [3.322, 0.6, 15.097], [9.009, 1.192, 20.563], [7.769, 4.925, 24.067], [6.476, 3.172, 23.698], [3.583, 8.508, 20.502], [9.139, 4.924, 22.596], [4.832, 3.168, 19.487], [4.071, 4.891, 16.336], [0.134, 0.435, 18.137], [0.076, 1.423, 24.124], [3.059, 6.119, 14.749], [5.146, 3.836, 17.634], [5.33, 1.422, 24.13], [8.804, 4.193, 14.808], [6.459, 4.462, 19.96], [1.222, 10.172, 23.704], [0.075, 4.924, 24.126], [2.476, 6.677, 22.122], [3.109, 5.998, 17.638], [3.876, 10.179, 19.416], [8.999, 5.432, 20.217], [5.812, 7.998, 17.659], [10.252, 10.173, 22.313], [2.139, 0.285, 18.571], [4.142, 1.434, 20.458], [5.0, 10.173, 22.317], [6.476, 6.672, 23.698], [2.517, 1.427, 24.081], [5.329, 8.422, 24.129], [6.583, 0.716, 17.397], [9.14, 1.424, 22.597], [1.212, 6.445, 19.511], [2.474, 3.178, 22.121], [7.727, 6.677, 22.111], [9.957, 7.124, 18.892], [1.327, 4.564, 13.298], [2.517, 8.426, 24.078], [3.889, 8.423, 22.607], [5.526, 6.564, 16.311], [7.836, 10.1, 20.025], [5.329, 4.923, 24.129], [7.768, 8.425, 24.066], [0.152, 8.843, 18.119], [2.805, 1.665, 16.912], [7.162, 2.813, 14.454], [0.075, 8.422, 24.126], [5.0, 3.173, 22.317], [5.751, 1.241, 14.039], [6.476, 10.172, 23.699], [9.14, 8.423, 22.596], [6.056, 9.718, 19.203], [5.891, 2.922, 11.837], [6.404, 9.499, 16.494], [5.001, 6.672, 22.315], [3.887, 4.923, 22.608], [2.474, 10.179, 22.122], [3.711, 4.837, 20.38], [6.601, 1.884, 19.238], [3.129, 8.498, 10.662], [5.337, 6.866, 19.383], [8.414, 1.688, 13.216], [7.685, 7.141, 18.42], [8.344, 3.045, 19.751], [7.457, -0.011, 12.453], [5.909, 4.272, 14.931], [8.513, 0.208, 18.195], [7.47, 4.857, 17.035], [5.692, 6.674, 13.751], [0.555, 2.156, 13.997], [10.456, 5.508, 15.213], [2.805, 3.355, 15.883], [3.893, 8.62, 17.944], [0.115, 2.372, 18.818], [2.052, 8.421, 16.209], [1.433, 3.768, 19.885]]}, "run_times": ["melt and quench of 2 cells with the learned potential PET-MAD, 64 runs (162 atoms): 2,281 to 5,493 s each on 4 vCPUs (AMD EPYC, Intel Xeon).", "r²SCAN relaxation, 128 runs (162 atoms): 98 to 1,058 s each on 16 vCPUs (AMD EPYC, Intel Xeon).", "HSE06 single point, 4 runs (162 atoms): 398 to 1,083 s each on 16 vCPUs (AMD EPYC, Intel Xeon)."]}